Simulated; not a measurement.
{"formula": "Na2CaMnCl6", "space_group": "R3", "property": "effective masses", "method": {"name": "r²SCAN+U+rVV10 without spin–orbit coupling or phonons, as the bare bands' conductivity masses, averaged over each edge's carriers at 300 K", "program": "The DFT code and BoltzTraP2 26.3.1"}, "notes": ["A carrier's mass is the harmonic mean over directions.", "The distance to the next band is the least at one k-point, among the states within 0.1 eV of the edge.", "A density-of-states mass is that of one band with both spins which would hold as many carriers.", "The moments are held in their order, which a real crystal may have lost at 300 K. Another order, even of nearly the same energy, can halve or double a heavy mass.", "These masses can depend strongly on the U, and with the same U two codes differed by a quarter in one of our tests. Real carriers in such a crystal may hop as small polarons, which are left out.", "Coordinates of k are in the reciprocal axes of the conventional cell.", "The remaining notes are on the crystal's structure and ground state.", "In our tests on five chlorides and bromides, the gap in r²SCAN with a U was up to 1.5 eV too narrow.", "r²SCAN+U+rVV10 can choose the wrong magnetic order, or give one to a crystal that really has none."], "caution": "Some of these results are doubtful; see the notes after them.", "structure": {"cell": {"a": 6.791, "c": 18.115}, "sites": [["Na", "3a", 0, 0, 0], ["Na", "3a", 0, 0, 0.4976], ["Ca", "3a", 0, 0, 0.1999], ["Mn", "3a", 0, 0, 0.6981], ["Cl", "9b", -0.0011, 0.3688, 0.4372], ["Cl", "9b", 0.0462, 0.6844, 0.2753]], "relaxed_in": "r²SCAN+U+rVV10 (U = 1.7 eV on Mn)", "starting_structure": "a calculated one from the Alexandria database"}, "values": {"electron_mass_mₑ": 18, "electron_masses_by_direction_mₑ": {"in the ab plane": 19, "along c": 18}, "electron_density_of_states_mass_mₑ": 16, "effective_density_of_conduction_states_at_300_K_per_cm3": 1.6e+21, "conduction_bottom_at": "zone-boundary point k = (0, 0.5, 1)", "distance_to_the_next_conduction_band_of_its_spin_eV": 0.0, "distance_to_the_conduction_bottom_of_the_other_spin_eV": 0.13, "hole_mass_mₑ": 6.9, "hole_masses_by_direction_mₑ": {"in the ab plane": 8.0, "along c": 5.5}, "hole_density_of_states_mass_mₑ": 7.4, "effective_density_of_valence_states_at_300_K_per_cm3": 5e+20, "valence_top_at": "zone-boundary point k = (0.5, 0, 0.5)", "distance_to_the_next_valence_band_of_its_spin_eV": 0.0, "distance_to_the_valence_top_of_the_other_spin_eV": 0.79}, "ground_state": {"method": "r²SCAN+U+rVV10", "program": "dft", "energy_above_hull_meV_per_atom": 20, "magnetic_order": "ferromagnetic", "kind_of_order_is_decided_in_this_method": false}, "notes_on_the_results": {"notes": ["HSE06 puts the conduction bottom at Γ, so the electrons' masses may differ from these.", "The remaining notes are on the crystal's structure and ground state.", "The magnetic order is undecided, since the lowest states are too close to rank with confidence.", "The gap depends on the order: in r²SCAN+U+rVV10 and on the same k-points, another state, with opposed spins and no net moment, has a gap that is 0.09 eV wider."], "on_the_method": {"known_error": "We have no test on magnets or on bands as narrow as its electrons' and holes', whose masses depend strongly on the functional and the U, and whose real carriers often hop as small polarons."}}, "run_times": {"this_property": ["r²SCAN+U+rVV10 single point with band energies, 6 runs (10 atoms, 196 k-points, spin-polarised): from 10 s (bands at 1 k-point) to 49 s (bands at 320 k-points) on 16 vCPUs (Intel Xeon), summing to 3.2 min.", "BoltzTraP2, band interpolation and Boltzmann transport (10 atoms, 8 bands, 312 irreducible k-points): 5 s on 4 vCPUs (AMD EPYC).", "Together these used 51 vCPU-minutes."]}}